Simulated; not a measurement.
{"formula": "LaInIrO6", "space_group": "P-31c", "property": "band gap", "method": {"name": "HSE06, without phonons or spin–orbit coupling", "program": "dft", "known_error": "In our one test on a magnet of a 4d or 5d metal HSE06's gap was about 2 eV wider than the measured one, and in 44 magnetic insulators of 3d metals it missed by 0.7 eV on average."}, "notes": ["Whether the gap is direct is judged in the zone of the magnetic cell, which is twice as large as the crystal's primitive cell and folds its bands.", "Spin–orbit coupling, which is left out, may change this gap.", "The remaining notes are on the crystal's structure and ground state.", "The magnetic orders were compared without spin–orbit coupling, which is strong on Ir, and can change which is lowest.", "r²SCAN can choose the wrong magnetic order, or give one to a crystal that really has none."], "caution": "The crystal's structure or ground state is in some doubt; see the notes after the results.", "values": {"band_gap_eV": 1.85, "gap_type": "indirect", "least_direct_gap_eV": 1.98, "band_gap_with_spin_orbit_eV": null}, "structure": {"cell": {"a": 5.408, "c": 10.142}, "sites": [["La", "2b", 0, 0, 0], ["In", "2c", "1/3", "2/3", 0.25], ["Ir", "2d", "2/3", "1/3", 0.25], ["O", "12i", 0.0323, 0.3807, 0.6421]], "relaxed_in": "r²SCAN", "starting_structure": "a calculated one from the Alexandria database"}, "ground_state": {"method": "r²SCAN", "program": "dft", "energy_above_hull_meV_per_atom": 42, "band_gap_eV": 0.68, "band_gap_with_spin_orbit_eV": 0.61, "magnetic_order": "antiferromagnetic", "kind_of_order_is_decided_in_this_method": false}, "notes_on_the_results": {"notes": ["HSE06 with spin–orbit coupling isn't set up here for magnets. The change that the coupling makes in r²SCAN would leave a gap of 1.79 eV, but what it does to this partly filled shell there needn't hold in HSE06.", "The remaining notes are on the crystal's structure and ground state.", "The magnetic order is undecided, since the states that were compared may fill their orbitals differently."]}, "run_times": {"this_property": ["HSE06 single point with band energies (36 atoms, 16 k-points, bands at 6 k-points, spin-polarised): 2.0 min on 16 vCPUs (AMD EPYC)."]}}